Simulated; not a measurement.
{"formula": "InTaSe2", "space_group": "P-6m2", "property": "optical response and colour of a metal", "method": {"name": "r²SCAN", "program": "dft", "known_error": "In our tests on 21 metals, its reflectance near 633 nm missed the measured one by 4 percentage points in the median, but by 19 to 28 in copper, TiN and AuAl₂, and in an earlier test by 38 in VN."}, "notes": ["The spectrum is that of independent particles, without local fields or spin–orbit coupling. The free electrons' damping isn't calculated, but taken as 0.1 eV. The transitions between bands are smeared by 0.1 eV, and their lifetimes, which would smooth peaks and dips, are left out.", "A reflectance is a flat surface's at normal incidence, and the colour is that of its mirror reflection in daylight. They and ε are means over polarisations. The film is free-standing and has that mean ε, and the sunlight is AM1.5G. The sphere is far smaller than the wavelength, and a value for a range is a mean over photon energy. The dip is the lowest clear local minimum from 390 to 750 nm, and its place is only rough.", "The lowest plasmon is taken as the first energy at which ε₁ rises through zero with an ε₂ under 2, or under 5 if that zero is sharp. The strongest peak of energy loss can lie far higher. Over 8 eV ε₁ often grazes zero, so the plasmon can be many eV wide, and another zero could have counted. Its energy hasn't been tested against measurement."], "structure": {"cell": {"a": 3.435, "c": 9.345}, "sites": [["In", "1a", 0, 0, 0], ["Ta", "1d", "1/3", "2/3", 0.5], ["Se", "2g", 0, 0, 0.3225]], "relaxed_in": "r²SCAN", "starting_structure": "a calculated one from the Materials Project"}, "values": {"unscreened_plasma_energy_of_free_electrons_eV": 3.61, "least_unscreened_plasma_energy_over_polarisations_eV": 2.9, "polarisation_of_plasmon_and_onset": "across c", "lowest_plasmon_eV": 18.75, "interband_onset_eV": null, "reflectance_percent": {"450 nm": 33, "550 nm": 36, "633 nm": 42, "650 nm": 43}, "permittivity_at_633_nm": {"ε1": 0.97, "ε2": 9.7}, "dip_in_reflectance": {"wavelength_nm": 480, "reflectance_percent": 31}, "interband_ε2": {"0.5 eV": 41, "0.75 eV": 48, "1 eV": 19, "1.25 eV": 8.4, "1.5 eV": 4.8, "2 eV": 8.8, "3 eV": 8.6, "5 eV": 12}, "colour_CIELAB": {"L*": 67, "a*": 5, "b*": 5, "C*": 7}, "sunlight_absorbed_by_an_opaque_piece_percent": 53, "daylight_through_a_10_nm_film_percent": 52, "width_of_hyperbolic_range_eV": 0.23, "absorption_of_a_small_sphere_in_water_um2_per_um3": {"400 to 700 nm": 18, "700 to 1350 nm": 9.6}, "mean_interband_ε2_from_800_to_2500_nm": 24}, "ground_state": {"method": "r²SCAN", "program": "dft", "energy_above_hull_meV_per_atom": 0, "magnetic_order": "none"}, "notes_on_the_results": {"notes": ["The free electrons' plasma energy is 3.61 eV (3.9 across c and 2.9 along c). The plasmon is given for light polarised across c, where the crystal conducts best. That polarisation's ε₁ first rises through zero at 1.65 eV, but with an ε₂ of 6.5 that is too damped to count as a plasmon. The lowest zero that is sharp, or has little loss, is the plasmon at 18.75 eV.", "Up to 8 eV, the mean ε₂ of the transitions between bands has local peaks of 48 at 0.7 eV, 11 at 1.9 eV, 8.7 at 3.1 eV and 12 at 4.8 eV. For light polarised across c, the ε₂ of the transitions between bands is already over 1 at 0.3 eV, the lowest energy that is looked at, so no onset is given. A clear window, in which it stays under 1 just above the plasmon, is looked for only where the plasmon lies under 5 eV.", "At 633 nm, by axis, ε is −2.1 + 11i across c and 7.1 + 6.6i along c. Depending on the polarisation, it reflects 48% across c and 30% along c, a contrast of 19 points by the unrounded values.", "Between 0.5 and 5 eV, a small sphere of it in water absorbs with its most prominent peak at 3.60 eV, where its cross-section for each volume is 32 μm² per μm³ and ε is 1.1 + 6.0i for the polarisation that absorbs most. By 5 eV that cross-section has risen further, to 40. The sphere's plasmon needs ε₁ near −3.5 and a small ε₂.", "From 1.27 eV to 1.50 eV the crystal is hyperbolic: ε₁ is negative for one polarisation and positive for another, and in both larger in size than ε₂. The loss matters least at 1.35 eV, where ε is −12 + 9.0i across c and 5.0 + 3.5i along c. Its lower end is set by the positive ε₁, where ε is 3.9 + 4.1i along c. Its upper end is set by the negative ε₁, where ε is −6.1 + 6.3i across c."]}, "run_times": {"this_property": ["r²SCAN single point with independent-particle optics (4 atoms, 845 k-points, 33 empty bands): 14 min on 4 vCPUs (AMD EPYC)."]}}